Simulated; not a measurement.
{"formula": "Ba3Sr7Ca2", "space_group": "Cmmm", "property": "Bader charges", "method": {"name": "r²SCAN, with Bader's analysis of the density", "program": "our DFT code", "known_error": "In our tests on over 100 crystals, our DFT code's and VASP's mean charges of an element differed by 0.01 e in the median, and by about 0.3 e at most, in perchlorates, where our DFT code's match a calculation with all the electrons."}, "notes": ["Sites are numbered by element in the order of the structure's list, and are given only where an element's atoms differ by 0.05 e or more.", "A Bader charge is not an oxidation state: in a salt it's usually smaller, and in an alloy it also counts how the atoms share the space.", "Our own script averages the atoms' charges, and gives any maximum of the density on a bond between two like atoms of a non-metal or metalloid to those atoms.", "Electrons between the atoms, as in an electride, count as an atom's unless the density has a maximum there."], "caution": "The crystal's structure or ground state is in some doubt; see the notes after the results.", "structure": {"cell": {"a": 7.014, "b": 45.491, "c": 4.34}, "sites": [["Ba", "2a", 0, 0, 0], ["Ba", "4i", 0, 0.1809, 0], ["Sr", "2c", 0.5, 0, 0.5], ["Sr", "4i", 0, 0.4269, 0], ["Sr", "4j", 0, 0.0915, 0.5], ["Sr", "4j", 0, 0.27, 0.5], ["Ca", "4j", 0, 0.3541, 0.5]], "relaxed_in": "r²SCAN", "starting_structure": "a calculated one from the Alexandria database"}, "values": {"mean_charges_e": {"Ba": 0.59, "Sr": -0.01, "Ca": -0.85}, "charges_of_unlike_sites_e": {"Ba1": 0.46, "Ba2": 0.65, "Sr1": -0.51, "Sr2": 0.19, "Sr3": 0.23, "Sr4": -0.2}, "mean_basin_volumes_Å3": {"Ba": 50.0, "Sr": 57.1, "Ca": 71.2}}, "ground_state": {"method": "r²SCAN", "program": "our DFT code", "energy_above_hull_meV_per_atom": 60, "magnetic_order": "ferromagnetic", "kind_of_order_is_decided_in_this_method": false}, "notes_on_the_results": {"notes": ["The remaining notes are on the crystal's structure and ground state.", "The magnetic order is undecided, since a rougher run with opposed spins, which are slight within the atomic spheres, ended near or below parallel spins and wasn't followed up. DFT often gives a metal weak moments that the real one lacks, so this one's may not be real."]}, "run_times": {"this_property": ["Our DFT code, r²SCAN single point with Bader charges (12 atoms, 144 k-points, spin-polarised): 18 min on 16 vCPUs (AMD EPYC)."]}}